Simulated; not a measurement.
{"formula": "Mg6Sn2N", "space_group": "Fm-3m", "property": "Bader charges", "method": {"name": "r²SCAN, with Bader's analysis of the density", "program": "our DFT code", "known_error": "In our tests on over 100 crystals, our DFT code's and VASP's mean charges of an element differed by 0.01 e in the median, and by about 0.3 e at most, in perchlorates, where our DFT code's match a calculation with all the electrons."}, "notes": ["A Bader charge is not an oxidation state: in a salt it's usually smaller, and in an alloy it also counts how the atoms share the space.", "Our own script averages the atoms' charges, and gives any maximum of the density on a bond between two like atoms of a non-metal or metalloid to those atoms.", "Electrons between the atoms, as in an electride, count as an atom's unless the density has a maximum there.", "The values leave out spin–orbit coupling."], "values": {"mean_charges_e": {"Mg": 1.49, "Sn": -3.17, "N": -2.57}, "mean_basin_volumes_Å3": {"Mg": 7.5, "Sn": 52.9, "N": 20.7}}, "structure": {"cell": {"a": 8.819}, "sites": [["Mg", "24e", 0.2429, 0, 0], ["Sn", "8c", 0.25, 0.25, 0.25], ["N", "4a", 0, 0, 0]], "relaxed_in": "r²SCAN", "starting_structure": "a calculated one from the Alexandria database"}, "ground_state": {"method": "r²SCAN", "program": "our DFT code", "energy_above_hull_meV_per_atom": 53, "magnetic_order": "none"}, "run_times": {"this_property": ["Our DFT code, r²SCAN single point with Bader charges (9 atoms, 8×8×8 k-mesh): 9 s on 4 vCPUs (AMD EPYC)."]}}